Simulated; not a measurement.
{"formula": "LaMnO4", "space_group": "I4_1/amd", "property": "lattice thermal conductivity", "of": {"temperature_K": 300}, "method": {"name": "the phonons' Boltzmann equation with three-phonon, four-phonon and isotope scattering but none by spins, and wave-like tunnelling between branches, on forces from r²SCAN+U", "program": "The DFT code, phono3py 4.13 and FourPhonon 1.3, with our own scripts for the force constants", "known_error": "In our test of r²SCAN near 300 K on 44 crystals that are bonded in three dimensions, it lay typically 13% above single crystals' measured values and 50% above polycrystals', and one in ten was off by a factor of 2. None of those was a metal or a magnet, or held hydrogen."}, "notes": ["The crystal is taken as perfectly ordered, and any mixing of its elements on one kind of site, as in a solid solution, would usually lower the conductivity, and greatly if their masses differ widely.", "The conductivity is a mean over directions, for the perfect lattice as it is at 0 K, whether or not that survives to this temperature.", "The force constants were fitted to the forces in 76 randomly displaced supercells, with Born charges found by perturbation theory with PBEsol+U, on the crystal as relaxed in that, with a U of 3.9 eV on Mn.", "The forces are those of the antiferromagnetic state that was calculated, at 0 K. Heat that the spins carry is left out, and so is their scattering of phonons. That scattering would lower the lattice's part, above all where the spins are disordered. In our test at 300 K, MnF₂, MnO and MnTe, and NiO and Fe₂O₃ with a U, came out at 0.7 to 1.4 times their measured conductivities, but Cr₂O₃ at 3.4 times.", "The strongest bonds set the cubic forces' share, which says little of a loosely held atom.", "The carriers' medians are weighted by the heat that each mode carries, and that of the free path needn't be the product of the other two. These medians follow whichever modes still carry the heat, so more scattering can raise them.", "Branches are counted from the lowest at each wavevector.", "The phonons' mesh has 686 wavevectors, and a listed mode's share of the heat is that of all its equivalent wavevectors together. The modes nearest Γ also stand for the longer waves that the mesh misses, so their shares, and those of the lowest frequencies, depend on the mesh.", "Tunnelling between branches is in the conductivity, and is left out of the shares of the heat and of the medians.", "The heat capacity and the diffusivity too are the vibrations' alone.", "Wavevectors q are in the reciprocal axes of the conventional cell.", "The remaining notes are on the crystal's structure and ground state.", "In our tests on oxides, the gap in r²SCAN with a U missed measured ones by 0.5 eV on average, and was about as often too wide as too narrow.", "r²SCAN+U can choose the wrong magnetic order, or give one to a crystal that really has none."], "caution": "Some of these results are doubtful; see the notes after them.", "structure": {"origin_choice": 2, "cell": {"a": 7.43, "c": 6.487}, "sites": [["La", "4a", 0, 0.75, 0.125], ["Mn", "4b", 0, 0.25, 0.375], ["O", "16h", 0, 0.0747, 0.2089]], "relaxed_in": "r²SCAN+U (U = 1.7 eV on Mn)", "starting_structure": "a guess, made by putting other elements into another crystal's structure, and relaxing or resizing it with learned potentials"}, "values": {"conductivity_W_per_m_K": 8.0, "conductivity_by_axis_W_per_m_K": {"a": 7.1, "b": 7.1, "c": 9.9}, "isotopically_pure_conductivity_W_per_m_K": 8.0, "conductivity_in_100_nm_grains_W_per_m_K": 5.5, "conductivity_by_axis_within_one_100_nm_grain_W_per_m_K": {"a": 4.9, "b": 4.9, "c": 6.8}, "frequency_below_which_heat_is_carried_in_100_nm_grains_cm-1": {"50%": 69, "90%": 173}, "percent_of_heat_by_the_lowest_three_branches_in_100_nm_grains": 69, "lattice_thermal_diffusivity_mm2_per_s": 3.8, "isochoric_heat_capacity_MJ_per_m3_K": 2.14, "heat_carriers": {"median_free_path_nm": 38, "median_speed_km_per_s": 3.3, "median_lifetime_ps": 12, "percent_of_heat_capacity_that_carries_half_the_heat": 1.7}, "frequency_below_which_heat_is_carried_cm-1": {"50%": 61, "90%": 157}, "percent_of_heat_by_frequency_cm-1": {"0 to 50": 35, "50 to 100": 42, "100 to 150": 11, "150 to 200": 5, "200 to 250": 1, "250 to 300": 2, "over 300": 4}, "percent_of_heat_by_branch": {"1": 34, "2": 26, "3": 18, "4": 2, "5": 2, "6": 3, "7 to 36": 16}, "modes_that_carry_the_most_heat": [{"branch": 3, "at": "q = (1/7, 0, 1/7)", "equivalent_wavevectors": 8, "frequency_cm-1": 63, "speed_km_per_s": 6.8, "lifetime_ps": 15, "percent_of_heat": 3.8}, {"branch": 3, "at": "q = (1/7, 1/7, 1/7)", "equivalent_wavevectors": 8, "frequency_cm-1": 68, "speed_km_per_s": 6.3, "lifetime_ps": 14, "percent_of_heat": 2.9}, {"branch": 1, "at": "q = (1/7, 0, 1/7)", "equivalent_wavevectors": 8, "frequency_cm-1": 21, "speed_km_per_s": 2.5, "lifetime_ps": 65, "percent_of_heat": 2.3}, {"branch": 3, "at": "q = (1/7, 0, 0)", "equivalent_wavevectors": 4, "frequency_cm-1": 39, "speed_km_per_s": 5.8, "lifetime_ps": 22, "percent_of_heat": 2.2}, {"branch": 1, "at": "q = (2/7, 1/7, 1/7)", "equivalent_wavevectors": 16, "frequency_cm-1": 41, "speed_km_per_s": 3.9, "lifetime_ps": 18, "percent_of_heat": 2.2}, {"branch": 2, "at": "q = (1/7, 0, 0)", "equivalent_wavevectors": 4, "frequency_cm-1": 17, "speed_km_per_s": 2.6, "lifetime_ps": 100, "percent_of_heat": 2.1}, {"branch": 2, "at": "q = (2/7, 1/7, 0)", "equivalent_wavevectors": 8, "frequency_cm-1": 40, "speed_km_per_s": 5.0, "lifetime_ps": 20, "percent_of_heat": 2.0}, {"branch": 3, "at": "q = (0, 0, 1/7)", "equivalent_wavevectors": 2, "frequency_cm-1": 57, "speed_km_per_s": 7.6, "lifetime_ps": 20, "percent_of_heat": 2.0}], "heat_capacity_weighted_anharmonic_linewidth_percent_of_frequency": 1.8, "cubic_forces_at_classical_thermal_displacements_percent_of_harmonic": 15, "four_phonon_percent_of_heat_carrying_phonons_scattering": 9, "tunnelling_percent_of_conductivity": 4}, "ground_state": {"method": "r²SCAN+U", "program": "dft", "energy_above_hull_meV_per_atom": 77, "magnetic_order": "antiferromagnetic"}, "notes_on_the_results": {"notes": ["The conductivity would be 12% higher without four-phonon scattering, and 2% higher in the relaxation-time approximation.", "Our own correction for the longest sound waves, which phono3py's mesh samples poorly, gives 10% of the conductivity.", "The grains' walls are taken to scatter every phonon. The conductivity in grains includes 0.31 W/(m K) of tunnelling, which was calculated again with the walls' scattering added to the modes' widths. The values by axis within one grain include tunnelling.", "Tunnelling isn't calculated again for the mean values without four-phonon scattering and with one isotope of each element, but is held at 0.31 W/(m K).", "By the fitted force constants, the lowest optical mode at Γ is 78 cm⁻¹, moving the atoms mostly perpendicular to c, with 100% of its kinetic energy on O; and the lowest mode of the waves that double the cell, at the zone-boundary point q = (0, 0, 1), is 30 cm⁻¹, moving the atoms mostly perpendicular to c, with 61% of its kinetic energy on La, 20% on O and 19% on Mn. Under 40 cm⁻¹ the fit can be off by tens of cm⁻¹, and can hide a weak instability. A mode can be low because its atoms are heavy, so these shares needn't show which atom is held most loosely.", "A separate calculation of its harmonic spectrum, by frozen waves, found no imaginary mode at its own wavevectors.", "The remaining notes are on the crystal's structure and ground state.", "Another structure of this formula, one built by analogy with a form of LaCrO₄, in space group P2_1/c, lies 16 meV per atom below the crystal."]}, "run_times": {"this_property": ["Drawing of randomly displaced supercells: 2 s on 4 vCPUs (AMD EPYC).", "r²SCAN+U single point, 80 runs (spin-polarised): from 11 s (36 atoms, 12 k-points) to 2.0 min (60 atoms, 16 k-points) on 16 vCPUs, summing to 41 min.", "PBEsol+U single point, 5 runs (12 atoms, spin-polarised): from 9 s (3×3×3 k-mesh, light settings) to 31 s (6×6×6 k-mesh) on 4 vCPUs (Intel Xeon), summing to 76 s.", "PBEsol+U search for the lowest filling of the orbitals, 2 runs (12 atoms, 3×3×3 k-mesh, spin-polarised, light settings): 10 to 30 s each on 4 vCPUs (Intel Xeon).", "PBEsol+U relaxation (12 atoms, 45 k-points, spin-polarised, 6 steps): 27 s on 4 vCPUs (Intel Xeon).", "PBEsol+U single point with band energies, 3 runs (12 atoms, 6×6×6 k-mesh, spin-polarised): from 29 s (bands at 17 k-points) to 49 s (bands at 62 k-points) on 4 vCPUs (Intel Xeon), summing to 1.9 min.", "PBEsol+U DFPT permittivity and Born charges with their ground state (12 atoms, 5×5×5 k-mesh, further k-points of its own for the field's response, spin-polarised): 15 s on 16 vCPUs (AMD EPYC).", "phono3py and FourPhonon, phonon Boltzmann transport with three-phonon scattering and randomly sampled four-phonon processes, after a fit of force constants to given forces (12 atoms, 686 three-phonon q-points): 2.4 min on 16 vCPUs (AMD EPYC).", "Together these used 12 vCPU-hours."]}}